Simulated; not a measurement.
{"material": "amorphous ScTaO₄ on GaAs", "family": "amorphous insulators on silicon, germanium and other cubic channels", "design": {"channel": "GaAs", "host": "Sc", "guest": "Ta", "share": 0.5, "nitrogen": 0}, "what": "one cell of amorphous ScTaO₄", "formula": "Sc17Ta17O68", "method": "Quenched from the melt with the learned potential PET-MAD, which also gave the vibrations, and relaxed with its cell in r²SCAN (our DFT code). The gap with vibrations is from one snapshot, so its difference from the gap at rest is noisy. A gap is at Γ. It passes over one filled level for every 20 anions, and up to as many empty ones that are spread over fewer than ten atoms. The optical permittivity is from r²SCAN in VASP.", "check_against_measurements": {"summary": "This method failed its check, against internal photoemission from one group on 12 channels and photoemission from seven groups on silicon. Between channels, a change in the insulator's conduction edge over the channel's valence edge was 0.68 eV off (root mean square), where 0.5 was allowed and predicting no change gives 0.70. A change of insulator was 0.69 eV off for electrons, against 0.64, and 0.87 for holes, against 0.92. Without silica, both were about twice as far off as predicting no change. Against internal photoemission, the conduction edges of insulators other than silica lay 0.5 eV too low on silicon, on average, and 0.5 eV too high on germanium. Barriers for holes were 0.7 eV too high on average, and Al₂O₃'s and HfO₂'s on silicon 0.9 to 2.3 eV too high. Nine of the alloy channels weren't compared, SiGe among them. The channel's gap, which the barrier for electrons subtracts, is unchecked, as are the density, the permittivity and the bonds.", "properties": {}}, "caveats": ["By our own rule, a cell is partly crystallised if its cations' strongest Bragg peak is over half a perfect crystal's. Glassy ones have 0.15 to 0.4 of it, and some lie between.", "The hybrid's gaps of these glasses can miss those of real films by about 2 eV either way. Silica's is 9.9 eV against a measured 8.9 (Afanas'ev and Stesmans, 2000)."], "quench_ps": 14.1, "partly_crystallised": false, "density_g_cm3": 5.504, "optical_permittivity_zz": 3.745, "gap_ev": {"r2scan": 4.109, "hse06": 5.204, "dielectric_dependent_pbe0": 6.135, "dielectric_dependent_pbe0_with_vibrations": 5.966}, "cations": {"Sc": {"anions_around": 5.588, "median_bond_angstrom": 2.089}, "Ta": {"anions_around": 5.235, "median_bond_angstrom": 1.957}}, "largest_force_left_ev_angstrom": 0.029, "structure_from_learned_potential": {"lattice_angstrom": [[11.367, 0.0, 0.0], [0.0, 11.367, 0.0], [0.0, 0.0, 11.367]], "sites_fractional": [["O", 0.0973, 0.3115, 0.0047], ["O", 0.8806, 0.3393, 0.3819], ["O", 0.5333, 0.8657, 0.1737], ["O", 0.1623, 0.8134, 0.9066], ["Ta", 0.4558, 0.1431, 0.4845], ["O", 0.69, 0.8814, 0.7731], ["O", 0.3065, 0.1515, 0.5537], ["O", 0.04, 0.5679, 0.0269], ["O", 0.9287, 0.8453, 0.8327], ["Ta", 0.1249, 0.922, 0.0447], ["Sc", 0.6815, 0.4106, 0.0986], ["Sc", 0.3599, 0.4316, 0.5354], ["O", 0.0221, 0.2405, 0.583], ["O", 0.7295, 0.4036, 0.9303], ["Sc", 0.0481, 0.0518, 0.3297], ["O", 0.836, 0.4903, 0.1649], ["O", 0.1004, 0.6337, 0.7717], ["Sc", 0.3006, 0.9389, 0.2808], ["Ta", 0.6371, 0.7253, 0.1391], ["O", 0.686, 0.1526, 0.8365], ["O", 0.4506, 0.9952, 0.4072], ["O", 0.4967, 0.0591, 0.0161], ["O", 0.1451, 0.6642, 0.2381], ["O", 0.6125, 0.7193, 0.3119], ["Sc", 0.5895, 0.8994, 0.353], ["O", 0.3651, 0.0506, 0.7429], ["Sc", 0.9523, 0.6237, 0.523], ["Ta", 0.6596, 0.5611, 0.6164], ["O", 0.9212, 0.5993, 0.3501], ["O", 0.6972, 0.4012, 0.6801], ["O", 0.3801, 0.5442, 0.2969], ["O", 0.9435, 0.4033, 0.7896], ["O", 0.6663, 0.029, 0.2701], ["O", 0.8666, 0.6213, 0.8926], ["Ta", 0.101, 0.8695, 0.5411], ["Sc", 0.6125, 0.2475, 0.7068], ["O", 0.4178, 0.8632, 0.8641], ["Sc", 0.7985, 0.011, 0.8522], ["Ta", 0.808, 0.4705, 0.3275], ["Ta", 0.3397, 0.2056, 0.7252], ["Ta", 0.769, 0.8569, 0.6209], ["O", 0.6387, 0.5891, 0.7871], ["Sc", 0.0548, 0.3629, 0.4058], ["O", 0.2538, 0.4562, 0.6841], ["O", 0.828, 0.0167, 0.6594], ["Ta", 0.2547, 0.6505, 0.355], ["Ta", 0.4565, 0.9049, 0.0209], ["Sc", 0.9649, 0.643, 0.1731], ["Ta", 0.2817, 0.2587, 0.3], ["O", 0.1897, 0.9462, 0.4295], ["O", 0.5814, 0.7761, 0.9825], ["O", 0.0437, 0.4782, 0.5452], ["O", 0.4398, 0.2706, 0.3773], ["O", 0.01, 0.7895, 0.0588], ["O", 0.2918, 0.6061, 0.523], ["O", 0.1844, 0.2406, 0.7751], ["O", 0.5928, 0.1343, 0.571], ["O", 0.4666, 0.2493, 0.8284], ["O", 0.7092, 0.9044, 0.4821], ["O", 0.2872, 0.3463, 0.1648], ["O", 0.1296, 0.9458, 0.2133], ["O", 0.6371, 0.7334, 0.6178], ["Ta", 0.2515, 0.6305, 0.689], ["Sc", 0.257, 0.9211, 0.7955], ["O", 0.5168, 0.5217, 0.5285], ["Ta", 0.8068, 0.4887, 0.8155], ["O", 0.1093, 0.991, 0.6798], ["O", 0.9084, 0.0889, 0.2403], ["O", 0.7131, 0.2289, 0.1039], ["O", 0.0789, 0.438, 0.2385], ["O", 0.7243, 0.5575, 0.4537], ["O", 0.9508, 0.1279, 0.807], ["O", 0.2117, 0.0316, 0.9327], ["O", 0.5182, 0.3516, 0.0569], ["O", 0.4478, 0.2992, 0.6183], ["O", 0.2201, 0.8035, 0.6503], ["O", 0.012, 0.0359, 0.022], ["O", 0.5743, 0.5725, 0.1255], ["O", 0.7958, 0.7263, 0.1454], ["O", 0.9268, 0.7991, 0.5823], ["Sc", 0.5598, 0.75, 0.7995], ["Ta", 0.9815, 0.0938, 0.6456], ["O", 0.9868, 0.0038, 0.4924], ["O", 0.1066, 0.7202, 0.4637], ["O", 0.1217, 0.209, 0.3328], ["O", 0.7633, 0.9906, 0.0258], ["Sc", 0.0878, 0.161, 0.9198], ["O", 0.309, 0.8909, 0.0968], ["Sc", 0.5739, 0.2072, 0.9683], ["Sc", 0.0809, 0.3808, 0.6888], ["Ta", 0.0069, 0.7217, 0.8958], ["Sc", 0.412, 0.4715, 0.1178], ["O", 0.648, 0.4255, 0.2866], ["O", 0.3468, 0.7789, 0.3438], ["O", 0.8297, 0.5834, 0.6529], ["O", 0.3182, 0.1091, 0.2498], ["Sc", 0.5554, 0.5591, 0.3563], ["O", 0.2378, 0.3763, 0.425], ["O", 0.3907, 0.66, 0.7576], ["Ta", 0.1385, 0.4467, 0.0838], ["Ta", 0.7687, 0.0838, 0.159], ["O", 0.2785, 0.52, 0.0268]]}, "structure_after_r2scan": {"lattice_angstrom": [[11.07, -0.11, 0.001], [-0.11, 11.648, -0.174], [0.001, -0.174, 11.535]], "sites_fractional": [["O", 0.0927, 0.2943, 0.027], ["O", 0.8731, 0.3502, 0.3779], ["O", 0.5251, 0.8571, 0.1716], ["O", 0.1543, 0.8262, 0.8877], ["Ta", 0.4611, 0.1282, 0.4807], ["O", 0.6769, 0.8969, 0.766], ["O", 0.3123, 0.1394, 0.5534], ["O", 0.0359, 0.5394, 0.0509], ["O", 0.908, 0.8499, 0.8076], ["Ta", 0.1232, 0.9237, 0.0356], ["Sc", 0.686, 0.4082, 0.0987], ["Sc", 0.3588, 0.4363, 0.5504], ["O", 0.0191, 0.2429, 0.5852], ["O", 0.7294, 0.4092, 0.9316], ["Sc", 0.0552, 0.0458, 0.327], ["O", 0.8355, 0.4927, 0.167], ["O", 0.088, 0.6504, 0.753], ["Sc", 0.2996, 0.9231, 0.2721], ["Ta", 0.6311, 0.7191, 0.132], ["O", 0.688, 0.1623, 0.8349], ["O", 0.4565, 0.9836, 0.4019], ["O", 0.5027, 0.0577, 0.0238], ["O", 0.1409, 0.6711, 0.2354], ["O", 0.6127, 0.7177, 0.3044], ["Sc", 0.5976, 0.8964, 0.3425], ["O", 0.3736, 0.0535, 0.7411], ["Sc", 0.9482, 0.6229, 0.5217], ["Ta", 0.6664, 0.5641, 0.6263], ["O", 0.9223, 0.6076, 0.3451], ["O", 0.6997, 0.4085, 0.6878], ["O", 0.3782, 0.5425, 0.3032], ["O", 0.9471, 0.4082, 0.795], ["O", 0.6691, 0.0266, 0.2602], ["O", 0.8739, 0.6239, 0.9011], ["Ta", 0.0987, 0.8696, 0.5374], ["Sc", 0.6135, 0.2554, 0.7101], ["O", 0.4203, 0.8692, 0.8627], ["Sc", 0.7934, 0.0235, 0.8453], ["Ta", 0.8072, 0.481, 0.3273], ["Ta", 0.3421, 0.2037, 0.7227], ["Ta", 0.766, 0.8636, 0.6214], ["O", 0.6415, 0.5964, 0.792], ["Sc", 0.0514, 0.3559, 0.4158], ["O", 0.2473, 0.4728, 0.6897], ["O", 0.8272, 0.0223, 0.6547], ["Ta", 0.2462, 0.6477, 0.3535], ["Ta", 0.4612, 0.9061, 0.0188], ["Sc", 0.9628, 0.6469, 0.164], ["Ta", 0.2819, 0.2473, 0.3138], ["O", 0.1852, 0.9315, 0.418], ["O", 0.5833, 0.7796, 0.9794], ["O", 0.0388, 0.4782, 0.5464], ["O", 0.4495, 0.2486, 0.3762], ["O", 0.0106, 0.7846, 0.0381], ["O", 0.2923, 0.6041, 0.5203], ["O", 0.1858, 0.2436, 0.7739], ["O", 0.5936, 0.1393, 0.5768], ["O", 0.4677, 0.2496, 0.8305], ["O", 0.7017, 0.9023, 0.4848], ["O", 0.2949, 0.3283, 0.181], ["O", 0.1234, 0.9371, 0.2024], ["O", 0.6451, 0.7318, 0.6237], ["Ta", 0.2482, 0.6427, 0.6781], ["Sc", 0.2624, 0.9287, 0.788], ["O", 0.5216, 0.5216, 0.5366], ["Ta", 0.8093, 0.4921, 0.8213], ["O", 0.1131, 0.9924, 0.6732], ["O", 0.915, 0.0844, 0.234], ["O", 0.7208, 0.2306, 0.1044], ["O", 0.0994, 0.4369, 0.2664], ["O", 0.7356, 0.565, 0.4644], ["O", 0.9557, 0.1264, 0.8035], ["O", 0.2162, 0.0337, 0.931], ["O", 0.5209, 0.3429, 0.0619], ["O", 0.4422, 0.3054, 0.6258], ["O", 0.2245, 0.8115, 0.6422], ["O", 0.0086, 0.0328, 0.0139], ["O", 0.5732, 0.5693, 0.1083], ["O", 0.7934, 0.7282, 0.1389], ["O", 0.9245, 0.8018, 0.573], ["Sc", 0.5596, 0.7562, 0.7991], ["Ta", 0.9853, 0.0961, 0.6418], ["O", 0.9899, 0.006, 0.4909], ["O", 0.1073, 0.7152, 0.467], ["O", 0.1126, 0.2063, 0.3413], ["O", 0.7607, 0.9995, 0.0157], ["Sc", 0.0915, 0.1595, 0.9212], ["O", 0.3064, 0.89, 0.0874], ["Sc", 0.5723, 0.2046, 0.9691], ["Sc", 0.0807, 0.3849, 0.6878], ["Ta", 0.9964, 0.7391, 0.8714], ["Sc", 0.4168, 0.4587, 0.134], ["O", 0.6378, 0.4463, 0.2866], ["O", 0.3454, 0.7713, 0.3448], ["O", 0.8389, 0.5849, 0.6637], ["O", 0.2994, 0.0933, 0.2708], ["Sc", 0.5514, 0.5715, 0.3705], ["O", 0.2446, 0.3563, 0.4448], ["O", 0.3916, 0.6721, 0.7475], ["Ta", 0.1374, 0.4301, 0.1056], ["Ta", 0.7727, 0.0864, 0.1524], ["O", 0.2786, 0.5013, 0.0477]]}, "run_times": ["r²SCAN and HSE06 on the channel's crystal in our DFT code (8 atoms): 46 s on 16 vCPUs (Intel Xeon).", "melt, quench and vibrations of the glass with PET-MAD, 6 runs (102 atoms): 1,487 to 1,581 s each on 4 vCPUs (AMD EPYC).", "r²SCAN relaxation of the glass in our DFT code, 6 runs (102 atoms): 207 to 460 s each on 16 vCPUs (AMD EPYC).", "levels of the glass in our DFT code, once with HSE06 and twice with dielectric-dependent PBE0, 6 runs (102 atoms): 228 to 411 s each on 16 vCPUs (AMD EPYC).", "melt and quench of the insulator on the channel with PET-MAD, 10 runs (226 atoms): 925 to 1,587 s each on 16 vCPUs (AMD EPYC, Intel Xeon).", "r²SCAN relaxation of the stack in our DFT code, 10 runs (226 atoms): 257 to 800 s each on 16 vCPUs (AMD EPYC, Intel Xeon)."]}